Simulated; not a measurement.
{"formula": "Cu2In2Se3S", "space_group": "C2", "property": "barrier to an ion's migration", "of": {"ion": "Cu", "charge": 1, "mechanism": "vacancy", "path": "the easiest"}, "method": {"name": "r²SCAN in a supercell, on paths from nudged elastic bands in the learned potential PET-MAD", "program": "The DFT code, with UPET 0.3.1 and ASE 3.30 for the paths", "known_error": ""}, "notes": ["The barrier is the least energy, above the lowest form of one isolated vacancy, at which the hops that were found join into an endless path. The energy to make the vacancy, its binding to other defects, and zero-point motion are left out.", "The potential's own figures, the neighbours at the saddle and the size corrections come from structures that the learned potential PET-MAD relaxed and DFT didn't. The potential was trained on r²SCAN, and has no notion of charge.", "Each energy has its own size correction, for the strain between the defect and its periodic copies, which the potential finds in a cell of 288 atoms.", "The search follows a limited number of forms and hops, and can miss a lower path.", "Fixed settings of the search for hops, unless a run says otherwise: BFGS relaxes the defect's forms to 0.015 eV/Å or for 150 steps, whichever comes first. Each hop is first relaxed halfway along, in up to 5 of the roomiest ways past the atoms in between. Only hops that may bear on a barrier, and a few more, get a band, by one of those ways. Another way gets one only if its middle lies below that band's top, so a lower way can be missed. A band starts with 5 to 9 images between its ends, and has springs of 1 eV/Å² and the improved tangent. FIRE moves it to 0.3 eV/Å or for 25 steps, and then, with its top image climbing and looser limits for the others, to 0.04 eV/Å or for 80 steps. A band that passes a resting place is split there. A top image that hasn't settled is then moved on its own, by BFGS. A hop is given up if its ends relax to other places, if over 0.12 eV/Å is left on its top image, or if an atom jumps over 2.2 Å between images. In a larger cell BFGS relaxes each form and saddle to 0.01 eV/Å or for 110 steps, with a saddle kept from moving along its unstable mode, or along its band if none is found. It counts as lost there if its fastest atom's distance to one of its 4 nearest neighbours changes by over 0.3 Å. Any band still running 120 minutes into the search is stopped, and so is any relaxation at 180 minutes.", "Fixed settings of the denser bands in PET-MAD: up to 12 hops that still have no saddle, and may decide the easiest path or the barrier that was asked for, get such bands from two starts, and keep the lower. Those have 7 to 35 images between their ends, whatever number the run has set, and springs of 5 eV/Å². FIRE moves them whole for up to 250 steps, and only then do their top images climb, by BFGS. They are given up 220 minutes into the search, and in this potential the search's other two limits on time are 180 minutes longer than usual.", "Fixed settings of DFT's correction of a hop: it takes up to 10 quasi-Newton steps, which start from the potential's force constants and move no atom over 0.2 Å. They end once the next is predicted to change the energy by under 0.02 eV, or 0.06 after the last that is allowed, and that change is added. A saddle whose first forces reach 0.15 eV/Å (rms) is also tested by a step off it, if any step is left.", "The remaining notes are on the crystal's structure and ground state.", "r²SCAN puts Cu's and Ag's filled d levels too high, so such a compound's gap is typically 0.6 to 1.1 eV too narrow, and can close."], "values": {"barrier_eV": 1.11, "path_crosses_the_crystal": "along c", "hops_calculated_in_DFT": [{"between": "two Cu sites", "length_Å": 3.82, "direction": "in the ac plane", "saddle_above_the_lowest_form_eV": 0.95}, {"between": "two Cu sites", "length_Å": 4.09, "direction": "in the ac plane", "saddle_above_the_lowest_form_eV": 1.11}, {"between": "two Cu sites", "length_Å": 4.18, "saddle_above_the_lowest_form_eV": 1.13}, {"between": "two Cu sites", "length_Å": 5.74, "direction": "along c", "saddle_above_the_lowest_form_eV": 1.16}, {"between": "two Cu sites", "length_Å": 5.73, "direction": "along b", "saddle_above_the_lowest_form_eV": 1.25}], "neighbours_of_the_moving_ion": {"at_the_limiting_saddle": "1 S at 2.28 Å and 2 Se at 2.31 to 2.48 Å", "nearest_other_atom_there": "In at 2.69 Å", "nearest_S_there_had_they_not_moved": "2.31 Å", "nearest_S_when_it_is_on_its_lattice_site": "1 at 2.27 Å"}, "size_correction_in_the_barrier_eV": -0.05, "by_the_learned_potential_alone": {"barrier_eV": 1.09, "energies_along_the_limiting_hop_without_size_correction_eV": [0.0, 0.03, 0.1, 0.46, 1.15, 1.12, 0.72, 0.23, 0.0], "limiting_hop_bows_by_Å": 1.1}}, "structure": {"cell": {"a": 12.878, "b": 5.727, "c": 5.736, "beta": 116.42}, "sites": [["Cu", "4c", 0.118, 0, 0.8516], ["In", "4c", 0.1237, 0.4808, 0.3776], ["Se", "2a", 0, 0.7674, 0], ["Se", "4c", 0.2502, 0.2362, 0.2175], ["S", "2b", 0, 0.215, 0.5]], "relaxed_in": "r²SCAN", "starting_structure": "a calculated one, made by putting other elements into a structure from the Materials Project or the Crystallography Open Database and relaxing it with the learned potential PET-OMat"}, "ground_state": {"method": "r²SCAN", "program": "dft", "energy_above_hull_meV_per_atom": 2, "magnetic_order": "none"}, "notes_on_the_results": {"notes": ["The supercell has 48 atoms and repeats every 10.7 Å, with the crystal's lattice held. The vacancy is made by removing Cu⁺, against a uniform background charge, so no polaron goes with it. The crystal's gap is too narrow to tell whether the vacancy keeps that charge, or passes some of it to the bands.", "For the lowest vacancy, the limiting saddle and the other saddles, DFT's energy is that of a structure which the potential relaxed and DFT didn't, since DFT's forces on it were already small.", "On the potential's vacancy and saddle, r²SCAN found forces of 0.04 eV/Å (rms), for which the change from relaxing, under 0.02 eV, was only estimated.", "Joining hops into one network in all three directions takes 1.13 eV, by a calculation that rests partly on structures which only the potential relaxed.", "In the supercell the potential has 1.15 eV for the saddle that limits its own easiest path, and on the same structures, with no atom moved, a second potential, PET-OMat, has 1.15 eV."]}, "run_times": {"this_property": ["The learned potential PET-MAD, relaxations and nudged elastic bands for a vacancy's hops, then single points of the smaller cell in PET-OMat (47 atoms, at least 5 paths, minima and saddles relaxed again with 287 atoms): 4.0 min on 16 vCPUs (Intel Xeon).", "The learned potential PET-MAD, finite-difference Hessian to precondition DFT's steps, 6 runs (47 atoms): 24 to 42 s each on 4 vCPUs, summing to 3.1 min.", "r²SCAN single point, 6 runs (47 atoms, 4 k-points, charged cell): 39 to 80 s each on 4 vCPUs (Intel Xeon), summing to 6.4 min.", "Together these used 1.7 vCPU-hours."]}}